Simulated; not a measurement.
{"reaction": "AlHMe2 + HF → AlHMeF + CH4", "what": "Exchange of Me in hydridodimethylaluminium (DMAH) with HF, in the gas", "ligands": {"Me": "methyl"}, "about": "Each species is calculated as one uncharged molecule in vacuum, in its lowest form found, whatever its form in a real solid, liquid or vapour. Molecules are chosen to fill series, and some have never been made.", "series": ["Exchange of Me in AlMe2Z with HF, in the gas", "Exchange of Me in AlHMe2 with a co-reactant, in the gas"], "method": {"program": "The DFT code, in Gaussian basis sets, with all electrons and scalar relativity (X2C).", "structures": "Shapes, conformers and spins were searched with the learned potential OrbMol-v2. The lowest few of each spin were then relaxed in PBE0-D3(BJ), which also gave the harmonic vibrations. That used x2c-TZVPPall on C and H, and the energies' basis on other atoms.", "energies": "Single points on those structures, each with a search for lower electronic states, in x2c-TZVPPall (quadruple zeta from K on) with added diffuse functions, and with no counterpoise correction. Open shells are unrestricted, and so is a singlet where that lowers it. Each species has the spin that is lowest in ωB97M-V, which is the main method. ωB97M(2) is a double hybrid.", "CCSD(T)": "On restricted Hartree–Fock orbitals, in x2c-TZVPPall, plus MP2's change on going to x2c-QZVPPall with added diffuse functions. Hf to Hg instead have cc-pwCVTZ-PP and cc-pwCVQZ-PP, with core potentials. The valence is correlated, with any shells just under it, and the rest is frozen. It isn't extrapolated to a complete basis.", "thermal_terms": "An ideal gas at 1 bar, of rigid rotors with PBE0-D3(BJ)'s unscaled harmonic vibrations. The entropy of modes under about 100 cm⁻¹ is damped by Grimme's formula. Only one conformer counts, so entropies and free energies of floppy molecules are rough. All the methods share these terms, and the spin–orbit shift.", "charges_and_bond_orders": "Intrinsic charges and spin populations come from the DFT code's own form of intrinsic atomic orbitals, and bond orders are Wiberg–Mayer indices in similar orbitals.", "spin_orbit_coupling": "Only degenerate radicals' first-order lowering is counted, from their PBE0 orbitals, or for a free atom from the DFT code's built-in PBE atom."}, "check_against_measurements": "On 30 measured exchange enthalpies (nearly all the mean, per ligand, of replacing all of a centre's halides, methyls or hydrides with HF or water), ωB97M-V is off by a mean of 5 kJ/mol (11%), and passes the marks that were set beforehand. Its changes between like molecules are 19% off, and 58 of the 58 clear ones have the right sign. The other methods' mean errors are PBE0-D3(BJ) 15% on 32, r²SCAN-D4 10% on 32, ωB97M(2) 9.7%, CCSD(T) 7.6%. Cases that the two ωB97M functionals were probably fitted to don't count for those.", "check_of_the_search": "Of 139 random reactions that were searched again, with 2.5 times the effort and other random starts, 0 of 263 species and 2 of 32 saddles came out over 4 kJ/mol lower. The largest fall in a barrier was 41 kJ/mol (13%). The reaction enthalpies moved by a mean of 0.1 kJ/mol (0.04%). That leaves out 1 whose repeat hadn't ended.", "products_less_reactants": {"enthalpy_at_298_K_kJ_per_mol": {"ωB97M-V": -191.8, "PBE0-D3(BJ)": -184.3, "r²SCAN-D4": -196.8, "ωB97M(2)": -193.1, "CCSD(T)": -195.2}, "agreement": "The 5 values agree on its sign. They span 12 kJ/mol, or 7% of ωB97M-V's.", "its_parts_kJ_per_mol": {"ωB97M-V electronic energy": -196.9, "spin–orbit shift": 0.0, "PBE0-D3(BJ) zero-point energy": 7.4, "heating to 298 K": -2.4}, "PBE0-D3(BJ)_entropy_at_298_K_J_per_mol_K": -7, "ωB97M-V_Gibbs_energy_at_1_bar_kJ_per_mol": {"298 K": -190, "500 K": -189, "700 K": -187}, "D3(BJ)_dispersion's_part_of_PBE0's_value_kJ_per_mol": 2.8}, "barrier": {"path": "One step, in the reactant's spin, in which one molecule of the co-reactant binds to the centre, and passes a hydrogen to the leaving ligand's donor atom. No other mechanism was searched, and one may be faster. Any complex of the two reactants isn't calculated here. Where a Lewis acid meets a base such as NH3 or H2O, the barrier from their complex can be higher by 100 kJ/mol or more.", "search": "It's the lowest found in 16 tries with the learned potential OrbMol-v2, refined in PBE0-D3(BJ). It was followed downhill to both sides in PBE0-D3(BJ) too.", "check_against_measurements": "This kind of step is unchecked, as the check had no such case. A check on 9 measured activation energies (of β-hydride elimination from alkyls of B, Al and Ga, and of the decay of SiH4, Si2H6 and GeH4) missed its marks, as only 5 gave a saddle in PBE0. With ωB97M-V added for such saddles, 9 of the same cases give one, and ωB97M-V is off by a mean of 10 kJ/mol (6.3%), and most on Si2H6, whose saddle lies under its products. Its changes between like molecules are 83% off, and too few are clear for a verdict.", "notes": ["The saddle lies below the separate reactants, which first bind to each other."], "from_the_separate_reactants_to_the_saddle_without_tunnelling": {"enthalpy_at_298_K_kJ_per_mol": {"ωB97M-V": -26.3, "PBE0-D3(BJ)": -31.1, "r²SCAN-D4": -40.6, "ωB97M(2)": -21.5, "CCSD(T)": -21.0}, "agreement": "The 5 values agree on its sign. They span 20 kJ/mol, or 75% of ωB97M-V's.", "its_parts_kJ_per_mol": {"ωB97M-V electronic energy": -24.3, "spin–orbit shift": 0.0, "PBE0-D3(BJ) zero-point energy": 4.1, "heating to 298 K": -6.2}, "PBE0-D3(BJ)_entropy_at_298_K_J_per_mol_K": -139, "ωB97M-V_Gibbs_energy_at_1_bar_kJ_per_mol": {"298 K": 15, "500 K": 44, "700 K": 72}, "D3(BJ)_dispersion's_part_of_PBE0's_value_kJ_per_mol": -4.3}, "saddle_in_PBE0-D3(BJ)": {"imaginary_wavenumber_cm⁻¹": 405, "breaking": [{"bond": "F–H", "length_Å": 1.029, "order": 0.51}, {"bond": "Al–C", "length_Å": 2.061, "order": 0.59}], "forming": [{"bond": "C–H", "length_Å": 1.637, "order": 0.21}, {"bond": "Al–F", "length_Å": 1.982, "order": 0.27}], "moving_hydrogen's_intrinsic_charge_e": 0.44, "centre's_intrinsic_charge_e": 1.06, "atoms_Å": "Al 0.000 0.000 0.000; H -0.812 -1.345 -0.203; C -0.345 1.236 1.464; H -1.412 1.450 1.565; H 0.176 2.188 1.335; H -0.017 0.812 2.418; C 1.950 -0.085 -0.662; H 2.182 -1.141 -0.494; H 2.368 0.106 -1.663; H 2.552 0.519 0.020; F -0.145 0.981 -1.716; H 0.825 0.660 -1.588"}}, "rates": {"method": "Transition-state theory for this one path, with no tunnelling or recrossing, for a free precursor molecule in 100 Pa of the co-reactant. It's capped where the step or its reverse would outrun the collisions of hard spheres 5 Å across. Where the two bind by over about 90 kJ/mol, most of the precursor can be held as their complex, and reacts more slowly than this. It's the forward rate alone, in the high-pressure limit, so a small molecule at a reactor's pressure can be far slower, and a surface far faster. The rates aren't checked against measurements, and an error of 10 kJ/mol changes one 8-fold at 300 °C. The methods share their entropies, whose error can be tenfold too, and isn't in the spread.", "200 °C": {"log10_of_the_rate_per_s": {"ωB97M-V": 5.6, "PBE0-D3(BJ)": 6.1, "r²SCAN-D4": 7.0, "ωB97M(2)": 5.1, "CCSD(T)": 5.0}, "spread_across_methods_in_powers_of_ten": 2.0, "at the cap that the reactants' meeting sets": ["r²SCAN-D4"], "in_ωB97M-V": {"set_by": "the saddle", "ΔH_kJ_per_mol": -28, "log10_of_the_prefactor_of_exp(−ΔH/RT)_per_s": 2.6}}, "300 °C": {"log10_of_the_rate_per_s": {"ωB97M-V": 5.2, "PBE0-D3(BJ)": 5.6, "r²SCAN-D4": 6.5, "ωB97M(2)": 4.7, "CCSD(T)": 4.7}, "spread_across_methods_in_powers_of_ten": 1.8, "in_ωB97M-V": {"set_by": "the saddle", "ΔH_kJ_per_mol": -28, "log10_of_the_prefactor_of_exp(−ΔH/RT)_per_s": 2.6}}, "400 °C": {"log10_of_the_rate_per_s": {"ωB97M-V": 4.9, "PBE0-D3(BJ)": 5.2, "r²SCAN-D4": 6.0, "ωB97M(2)": 4.5, "CCSD(T)": 4.4}, "spread_across_methods_in_powers_of_ten": 1.5, "in_ωB97M-V": {"set_by": "the saddle", "ΔH_kJ_per_mol": -28, "log10_of_the_prefactor_of_exp(−ΔH/RT)_per_s": 2.7}}}, "species": [{"species": "AlHMe2", "name": "hydridodimethylaluminium (DMAH)", "formula": "C2H7Al", "spin": "singlet", "starts_relaxed": {"by the learned potential": 16, "by DFT, until clearly higher": 1}, "in_PBE0-D3(BJ)": {"bonds_to_the_centre": [{"ligand": "H", "count": 1, "distances_Å": {"Al–H": 1.593}, "bond_order": 0.9, "relaxed_force_constant_N_per_m": 203, "ligand's_intrinsic_charge_e": -0.25}, {"ligand": "Me", "count": 2, "distances_Å": {"Al–C": 1.953}, "bond_order": 0.84, "relaxed_force_constant_N_per_m": 229, "ligand's_intrinsic_charge_e": -0.39}], "angles_degrees": {"C–Al–C": [121], "C–Al–H": [119, 120]}, "centre's_charge_e": {"intrinsic": 1.03, "Bader": 2.27}, "dipole_moment_D": 0.67, "highest_filled_level_eV": -7.76, "orbital_gap_eV": 6.87, "zero_point_energy_kJ_per_mol": 201.6, "entropy_at_298_K_J_per_mol_K": 316, "strongest_harmonic_infrared_bands_[cm⁻¹,km/mol]": [[710, 130], [740, 80], [776, 264], [1216, 54], [1884, 245]], "atoms_Å": "Al 0.000 0.000 0.000; H -1.112 -0.915 -0.681; C -0.494 1.126 1.518; H -1.527 1.475 1.458; H 0.158 1.996 1.629; H -0.413 0.551 2.447; C 1.837 -0.031 -0.665; H 2.546 -0.225 0.146; H 2.001 -0.779 -1.443; H 2.112 0.944 -1.080"}}, {"species": "HF", "name": "hydrogen fluoride", "formula": "HF", "smiles": "F", "spin": "singlet"}, {"species": "AlHMeF", "name": "fluorohydrido(methyl)aluminium", "formula": "CH4AlF", "spin": "singlet", "starts_relaxed": {"by the learned potential": 24, "by DFT, until clearly higher": 3}, "in_PBE0-D3(BJ)": {"bonds_to_the_centre": [{"ligand": "H", "count": 1, "distances_Å": {"Al–H": 1.578}, "bond_order": 0.88, "relaxed_force_constant_N_per_m": 216, "ligand's_intrinsic_charge_e": -0.26}, {"ligand": "Me", "count": 1, "distances_Å": {"Al–C": 1.936}, "bond_order": 0.84, "relaxed_force_constant_N_per_m": 242, "ligand's_intrinsic_charge_e": -0.38}, {"ligand": "F", "count": 1, "distances_Å": {"Al–F": 1.655}, "bond_order": 0.66, "relaxed_force_constant_N_per_m": 439, "ligand's_intrinsic_charge_e": -0.61}], "angles_degrees": {"C–Al–F": [119], "C–Al–H": [126], "F–Al–H": [116]}, "centre's_charge_e": {"intrinsic": 1.25, "Bader": 2.35}, "dipole_moment_D": 1.87, "highest_filled_level_eV": -8.32, "orbital_gap_eV": 7.41, "zero_point_energy_kJ_per_mol": 116.4, "entropy_at_298_K_J_per_mol_K": 297, "strongest_harmonic_infrared_bands_[cm⁻¹,km/mol]": [[409, 70], [660, 96], [678, 117], [847, 215], [1944, 181]], "atoms_Å": "Al 0.000 0.000 0.000; H -1.549 0.301 -0.017; C 0.887 -1.407 -0.993; H 0.680 -2.380 -0.538; H 1.970 -1.279 -1.020; H 0.519 -1.459 -2.021; F 0.909 0.984 0.971"}}, {"species": "CH4", "name": "methane", "formula": "CH4", "smiles": "C", "spin": "singlet"}], "run_times": ["search over shapes, conformers and spins, with the learned potential OrbMol-v2, 4 runs (2 to 10 atoms): 10 to 20 s each on 4 vCPUs (AMD EPYC).", "PBE0-D3(BJ) relaxations and vibrations, in the DFT code, 4 runs (2 to 10 atoms): 4 to 40 s each on 4 vCPUs (AMD EPYC).", "single points in four functionals, with PBE0's charges and bond orders, in the DFT code, 5 runs (2 to 12 atoms): 9 to 32 s each on 4 vCPUs (AMD EPYC).", "CCSD(T) in a triple-zeta basis, and MP2 in a quadruple-zeta one, in the DFT code, 3 runs (7 to 12 atoms): 7 to 23 s each on 8 vCPUs (AMD EPYC).", "CCSD(T) in a triple-zeta basis, and MP2 in a quadruple-zeta one, in the DFT code, 2 runs (2 to 5 atoms): 3 to 5 s each on 4 vCPUs (AMD EPYC).", "search for the saddle point, with the learned potential OrbMol-v2 (12 atoms): 115 s on 4 vCPUs (AMD EPYC).", "PBE0-D3(BJ) saddle search and vibrations, in the DFT code (12 atoms): 112 s on 4 vCPUs (AMD EPYC)."]}